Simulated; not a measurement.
{"formula": "TbBS3", "space_group": "Pna2_1", "property": "infrared spectrum", "method": {"name": "r²SCAN, from the harmonic vibrations at Γ and the Born charges", "program": "our DFT code", "known_error": "In our tests of r²SCAN on 200 measured infrared and Raman lines of 41 crystals, half of the frequencies were within 1.6% and nine in ten within 7%, soft ones worst, but no intensity was compared with a measurement; none of those tests used our PAW files with 4f in the core."}, "notes": ["By symmetry, the optical modes are 15A2, seen in Raman spectra alone; and 14A1 + 14B1 + 14B2, seen in both Raman and infrared spectra.", "Only a few kinds of bond are examined in naming a mode's motion, so it may also stretch others.", "The lines are at their harmonic, transverse frequencies. Stability away from Γ wasn't calculated. Intensities are areas, averaged over directions and for a mole of the formula as it's written. A relative one has the largest as 100, and is null where symmetry forbids the line. Brackets give the direction of the field that is absorbed. Only the main shares of the kinetic energy are given.", "The remaining notes are on the crystal's structure and ground state.", "Tb is calculated as trivalent, with its 4f electrons held in the core, so their moment and levels are left out. Its PAW file is pslibrary's, regenerated with an added f projector that was set by agreement with VASP.", "The gap in r²SCAN is usually too narrow, but the 4f levels that are left out, above all Pr's and Tb's, can really lie inside a wide gap, and make the real one narrower still."], "caution": "Some of these results are doubtful; see the notes after them.", "values": {"infrared_active_lines": 42, "strongest_line_cm-1": 803, "its_intensity_km_per_mol": 562, "total_intensity_km_per_mol": 2565, "highest_polar_longitudinal_frequency_cm-1": 900, "lines": [{"frequency_cm-1": 70, "symmetry": "A2", "relative_intensity": null, "raman_active": true, "kinetic_energy": "Tb 94%"}, {"frequency_cm-1": 75, "symmetry": "A1 (∥ c)", "relative_intensity": 0, "raman_active": true, "kinetic_energy": "Tb 94%"}, {"frequency_cm-1": 79, "symmetry": "B2 (∥ b)", "relative_intensity": 0, "raman_active": true, "kinetic_energy": "Tb 88%"}, {"frequency_cm-1": 85, "symmetry": "A1 (∥ c)", "relative_intensity": 0, "raman_active": true, "kinetic_energy": "Tb 88%"}, {"frequency_cm-1": 86, "symmetry": "A2", "relative_intensity": null, "raman_active": true, "kinetic_energy": "Tb 88%"}, {"frequency_cm-1": 92, "symmetry": "B2 (∥ b)", "relative_intensity": 9, "raman_active": true, "kinetic_energy": "Tb 71%, S 27%"}, {"frequency_cm-1": 97, "symmetry": "B1 (∥ a)", "relative_intensity": 0, "raman_active": true, "kinetic_energy": "Tb 88%"}, {"frequency_cm-1": 102, "symmetry": "A2", "relative_intensity": null, "raman_active": true, "kinetic_energy": "Tb 83%, S 15%"}, {"frequency_cm-1": 114, "symmetry": "B1 (∥ a)", "relative_intensity": 0, "raman_active": true, "kinetic_energy": "Tb 82%, S 18%"}, {"frequency_cm-1": 130, "symmetry": "B2 (∥ b)", "relative_intensity": 8, "raman_active": true, "kinetic_energy": "S 54%, Tb 42%"}, {"frequency_cm-1": 131, "symmetry": "A1 (∥ c)", "relative_intensity": 4, "raman_active": true, "kinetic_energy": "S 83%", "motion": "shifts BS₃ groups"}, {"frequency_cm-1": 135, "symmetry": "B1 (∥ a)", "relative_intensity": 29, "raman_active": true, "kinetic_energy": "S 61%, Tb 32%", "motion": "shifts BS₃ groups"}, {"frequency_cm-1": 138, "symmetry": "A1 (∥ c)", "relative_intensity": 20, "raman_active": true, "kinetic_energy": "S 66%, Tb 26%", "motion": "shifts BS₃ groups"}, {"frequency_cm-1": 146, "symmetry": "A2", "relative_intensity": null, "raman_active": true, "kinetic_energy": "S 81%", "motion": "shifts BS₃ groups"}, {"frequency_cm-1": 150, "symmetry": "B2 (∥ b)", "relative_intensity": 6, "raman_active": true, "kinetic_energy": "S 71%, Tb 22%", "motion": "shifts BS₃ groups"}, {"frequency_cm-1": 153, "symmetry": "B1 (∥ a)", "relative_intensity": 3, "raman_active": true, "kinetic_energy": "S 77%", "motion": "shifts BS₃ groups"}, {"frequency_cm-1": 162, "symmetry": "B1 (∥ a)", "relative_intensity": 1, "raman_active": true, "kinetic_energy": "S 82%", "motion": "turns BS₃ groups"}, {"frequency_cm-1": 165, "symmetry": "A2", "relative_intensity": null, "raman_active": true, "kinetic_energy": "S 90%", "motion": "stretches Tb–S"}, {"frequency_cm-1": 165, "symmetry": "A1 (∥ c)", "relative_intensity": 5, "raman_active": true, "kinetic_energy": "S 79%", "motion": "shifts BS₃ groups"}, {"frequency_cm-1": 173, "symmetry": "A2", "relative_intensity": null, "raman_active": true, "kinetic_energy": "S 89%", "motion": "shifts BS₃ groups"}, {"frequency_cm-1": 175, "symmetry": "B2 (∥ b)", "relative_intensity": 4, "raman_active": true, "kinetic_energy": "S 87%", "motion": "shifts BS₃ groups"}, {"frequency_cm-1": 183, "symmetry": "B2 (∥ b)", "relative_intensity": 15, "raman_active": true, "kinetic_energy": "S 88%", "motion": "turns BS₃ groups"}, {"frequency_cm-1": 187, "symmetry": "A1 (∥ c)", "relative_intensity": 0, "raman_active": true, "kinetic_energy": "S 98%", "motion": "turns BS₃ groups"}, {"frequency_cm-1": 190, "symmetry": "A2", "relative_intensity": null, "raman_active": true, "kinetic_energy": "S 91%", "motion": "turns BS₃ groups"}, {"frequency_cm-1": 194, "symmetry": "A2", "relative_intensity": null, "raman_active": true, "kinetic_energy": "S 86%", "motion": "stretches Tb–S"}, {"frequency_cm-1": 198, "symmetry": "B1 (∥ a)", "relative_intensity": 0, "raman_active": true, "kinetic_energy": "S 91%", "motion": "shifts BS₃ groups"}, {"frequency_cm-1": 204, "symmetry": "A1 (∥ c)", "relative_intensity": 2, "raman_active": true, "kinetic_energy": "S 98%", "motion": "turns BS₃ groups"}, {"frequency_cm-1": 214, "symmetry": "A1 (∥ c)", "relative_intensity": 15, "raman_active": true, "kinetic_energy": "S 89%", "motion": "turns BS₃ groups"}, {"frequency_cm-1": 216, "symmetry": "B1 (∥ a)", "relative_intensity": 4, "raman_active": true, "kinetic_energy": "S 93%", "motion": "turns BS₃ groups"}, {"frequency_cm-1": 225, "symmetry": "B2 (∥ b)", "relative_intensity": 0, "raman_active": true, "kinetic_energy": "S 96%", "motion": "turns BS₃ groups"}, {"frequency_cm-1": 225, "symmetry": "A2", "relative_intensity": null, "raman_active": true, "kinetic_energy": "S 90%", "motion": "stretches Tb–S"}, {"frequency_cm-1": 232, "symmetry": "B2 (∥ b)", "relative_intensity": 0, "raman_active": true, "kinetic_energy": "S 95%", "motion": "turns BS₃ groups"}, {"frequency_cm-1": 242, "symmetry": "B1 (∥ a)", "relative_intensity": 2, "raman_active": true, "kinetic_energy": "S 94%", "motion": "turns BS₃ groups"}, {"frequency_cm-1": 280, "symmetry": "A2", "relative_intensity": null, "raman_active": true, "kinetic_energy": "S 95%", "motion": "bends BS₃ groups"}, {"frequency_cm-1": 283, "symmetry": "B1 (∥ a)", "relative_intensity": 0, "raman_active": true, "kinetic_energy": "S 95%", "motion": "bends BS₃ groups"}, {"frequency_cm-1": 288, "symmetry": "B2 (∥ b)", "relative_intensity": 15, "raman_active": true, "kinetic_energy": "S 93%", "motion": "bends BS₃ groups"}, {"frequency_cm-1": 292, "symmetry": "A1 (∥ c)", "relative_intensity": 2, "raman_active": true, "kinetic_energy": "S 94%", "motion": "bends BS₃ groups"}, {"frequency_cm-1": 305, "symmetry": "B1 (∥ a)", "relative_intensity": 2, "raman_active": true, "kinetic_energy": "S 97%", "motion": "bends BS₃ groups"}, {"frequency_cm-1": 306, "symmetry": "A1 (∥ c)", "relative_intensity": 5, "raman_active": true, "kinetic_energy": "S 95%", "motion": "bends BS₃ groups"}, {"frequency_cm-1": 317, "symmetry": "B2 (∥ b)", "relative_intensity": 0, "raman_active": true, "kinetic_energy": "S 95%", "motion": "bends BS₃ groups"}, {"frequency_cm-1": 335, "symmetry": "A2", "relative_intensity": null, "raman_active": true, "kinetic_energy": "S 97%", "motion": "bends BS₃ groups"}, {"frequency_cm-1": 418, "symmetry": "B2 (∥ b)", "relative_intensity": 1, "raman_active": true, "kinetic_energy": "B 76%, S 24%", "motion": "bends BS₃ groups"}, {"frequency_cm-1": 423, "symmetry": "A2", "relative_intensity": null, "raman_active": true, "kinetic_energy": "B 70%, S 30%", "motion": "bends BS₃ groups"}, {"frequency_cm-1": 423, "symmetry": "A1 (∥ c)", "relative_intensity": 2, "raman_active": true, "kinetic_energy": "B 67%, S 33%", "motion": "bends BS₃ groups"}, {"frequency_cm-1": 424, "symmetry": "B1 (∥ a)", "relative_intensity": 11, "raman_active": true, "kinetic_energy": "B 70%, S 29%", "motion": "bends BS₃ groups"}, {"frequency_cm-1": 456, "symmetry": "A2", "relative_intensity": null, "raman_active": true, "kinetic_energy": "S 86%", "motion": "stretches B–S symmetrically"}, {"frequency_cm-1": 456, "symmetry": "B1 (∥ a)", "relative_intensity": 0, "raman_active": true, "kinetic_energy": "S 85%", "motion": "stretches B–S symmetrically"}, {"frequency_cm-1": 460, "symmetry": "A1 (∥ c)", "relative_intensity": 0, "raman_active": true, "kinetic_energy": "S 81%, B 19%", "motion": "stretches B–S symmetrically"}, {"frequency_cm-1": 461, "symmetry": "B2 (∥ b)", "relative_intensity": 0, "raman_active": true, "kinetic_energy": "S 92%", "motion": "stretches B–S symmetrically"}, {"frequency_cm-1": 803, "symmetry": "B2 (∥ b)", "relative_intensity": 100, "raman_active": true, "kinetic_energy": "B 84%, S 16%", "motion": "stretches B–S antisymmetrically"}, {"frequency_cm-1": 806, "symmetry": "A1 (∥ c)", "relative_intensity": 26, "raman_active": true, "kinetic_energy": "B 85%, S 15%", "motion": "stretches B–S antisymmetrically"}, {"frequency_cm-1": 813, "symmetry": "A2", "relative_intensity": null, "raman_active": true, "kinetic_energy": "B 84%, S 16%", "motion": "stretches B–S antisymmetrically"}, {"frequency_cm-1": 818, "symmetry": "B1 (∥ a)", "relative_intensity": 21, "raman_active": true, "kinetic_energy": "B 84%, S 16%", "motion": "stretches B–S antisymmetrically"}, {"frequency_cm-1": 861, "symmetry": "A1 (∥ c)", "relative_intensity": 80, "raman_active": true, "kinetic_energy": "B 85%, S 15%", "motion": "stretches B–S antisymmetrically"}, {"frequency_cm-1": 871, "symmetry": "A2", "relative_intensity": null, "raman_active": true, "kinetic_energy": "B 84%, S 16%", "motion": "stretches B–S antisymmetrically"}, {"frequency_cm-1": 881, "symmetry": "B2 (∥ b)", "relative_intensity": 2, "raman_active": true, "kinetic_energy": "B 85%", "motion": "stretches B–S antisymmetrically"}, {"frequency_cm-1": 881, "symmetry": "B1 (∥ a)", "relative_intensity": 59, "raman_active": true, "kinetic_energy": "B 84%, S 16%", "motion": "stretches B–S antisymmetrically"}]}, "structure": {"cell": {"a": 7.192, "b": 6.145, "c": 8.729}, "sites": [["Tb", "4a", 0.1213, 0.0535, 0], ["B", "4a", 0.1419, 0.6022, 0.1679], ["S", "4a", 0.0088, 0.373, 0.5041], ["S", "4a", 0.1746, 0.8274, 0.3014], ["S", "4a", 0.2079, 0.8656, 0.6955]], "relaxed_in": "r²SCAN", "starting_structure": "a measured one from the Crystallography Open Database"}, "ground_state": {"method": "r²SCAN", "program": "our DFT code", "energy_above_hull_meV_per_atom": 15, "magnetic_order_without_4f_moments": "none"}, "notes_on_the_results": {"notes": ["The second strongest line, at 861 cm⁻¹, is 80% as strong as the strongest, so a small error could make them change places.", "The Born charges, as means over directions and each element's atoms, are 3.98 for Tb, 1.74 for B and −1.91 for S. A line's dipole needn't follow from the mean Born charges, since their principal values run from 0.22 to 2.59 for B and from −2.88 to −0.98 for S."]}, "run_times": {"this_property": ["Our DFT code, r²SCAN DFPT Γ-point phonons, permittivity and Born charges with their ground state (20 atoms, 54 k-points, 360-point k-mesh for the field's response in a reduced basis): 12 min on 16 vCPUs (AMD EPYC)."]}}